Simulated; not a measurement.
{"formula": "Sb2(SO4)3", "space_group": "P2_1/c", "property": "point defect", "of": {"defect": "interstitial Sb"}, "method": {"name": "r²SCAN supercell at one k-point, searched from several starting structures in PBEsol, corrected for its size, and set against HSE06's band edges", "program": "VASP 6.6.1, with our DFT code for the band edges and the permittivity, and pydefect 0.10.1 for the correction"}, "notes": ["Charges from +3 to −3 were calculated, in a supercell of 136 atoms whose images lie 9.6 Å apart. There, at one mean-value k-point, away from Γ, VASP relaxed 25 defect structures with PBEsol, and then, with r²SCAN, the best at each charge that the defect held. A relaxation stops, often at its first step in the second functional, once it is predicted to gain under 4 meV more in the first or 8 meV in the second, and that gain is counted. One that runs out of steps may have up to 50 meV left. The size correction (after Kumagai and Oba) uses a static permittivity of 17 to 26 by axis.", "The band edges are HSE06's, by our DFT code, 5.6 eV apart. Aligned by the mean electrostatic potential, HSE06's valence-band top lies 0.58 eV below r²SCAN's, and its conduction-band bottom 0.33 eV above r²SCAN's, whose gap is 4.67 eV with the supercell's settings. These values leave out spin–orbit coupling, which narrows the ground state's gap by 0.11 eV. Unless it is said below, a deep level stays put while those edges move, so its depth changes by that edge's shift.", "Each charge's spin was chosen at a k-point that splits degenerate levels, and in PBEsol unless another came close there, so a higher one may be the true one. Only its likeliest places were calculated, so a lower one may have been missed. Only the nearest neighbours are listed, so longer bonds may be left out.", "The remaining notes are on the crystal's structure and ground state.", "The gap in r²SCAN is typically 20 to 30% too narrow, by our tests.", "With spin–orbit coupling a gap in r²SCAN is usually too narrow, so it needn't be nearer the real one than the gap without."], "caution": "Some of these results are doubtful; see the notes after them.", "values": {"stable_charges": null, "transition_levels": null, "formation_energy_with_fermi_level_at_valence_band_top_eV": null, "formation_energy_with_fermi_level_in_mid_gap_eV": null}, "structure": {"cell": {"a": 13.169, "b": 4.822, "c": 17.804, "beta": 126.43}, "sites": [["Sb", "4e", 0.1223, 0.1969, 0.4429], ["Sb", "4e", 0.3487, 0.0552, 0.7793], ["S", "4e", 0.1625, 0.6297, 0.6091], ["S", "4e", 0.1779, 0.6759, 0.3306], ["S", "4e", 0.4419, 0.0574, 0.6123], ["O", "4e", 0.0524, 0.5058, 0.5981], ["O", "4e", 0.0948, 0.5537, 0.2387], ["O", "4e", 0.1551, 0.5606, 0.3989], ["O", "4e", 0.1361, 0.5912, 0.0705], ["O", "4e", 0.1702, 0.5248, 0.8338], ["O", "4e", 0.2072, 0.057, 0.0666], ["O", "4e", 0.2712, 0.641, 0.7112], ["O", "4e", 0.3128, 0.5882, 0.3714], ["O", "4e", 0.3184, 0.0663, 0.5193], ["O", "4e", 0.4339, 0.5474, 0.1851], ["O", "4e", 0.4701, 0.1115, 0.3938], ["O", "4e", 0.4849, 0.1422, 0.1313]], "relaxed_in": "r²SCAN", "starting_structure": "a calculated one from the Open Quantum Materials Database"}, "ground_state": {"method": "r²SCAN", "program": "our DFT code", "energy_above_hull_meV_per_atom": 0, "magnetic_order": "none"}, "notes_on_the_results": {"notes": ["The defect's levels aren't settled, since at a charge of −3 a run didn't finish or didn't settle.", "The study goes on without counting those runs of the defect, so none of the numbers below is settled. As the Fermi level rises through the gap, the defect's charge goes from +3 to +2, then −1, then −2. (+3/+2) lies 2.98 eV above the valence-band top and 2.60 eV below the conduction-band bottom. (+2/−1) lies 3.00 eV above the valence-band top and 2.58 eV below the conduction-band bottom. It takes more than one electron at once (negative U), and there the charge +1 lies 0.07 eV higher and 0 lies 0.20 eV higher. (−1/−2) lies 4.38 eV above the valence-band top and 1.20 eV below the conduction-band bottom.", "At a charge of +3, it has 3 O at 2.02 to 2.14 Å, and one Sb atom has moved 0.8 Å away from it. At a charge of +2, with one unpaired electron and 80% of the atoms' spin on one Sb, it has 4 O at 2.25 to 2.41 Å. At a charge of −1, it has 1 O at 1.99 Å, and one O atom has moved 1.4 Å away from it. At a charge of −2, with one unpaired electron and 61% of the atoms' spin on one Sb, it has 1 O at 2.09 Å, and one O atom has moved 1.3 Å away from it.", "Formation energy, not settled: 3.39 eV with the Fermi level in mid-gap (−4.98 eV at the valence-band top and 0.23 eV at the conduction-band bottom), under the conditions of growth that favour the defect most, with a chemical potential, counted from the element at 0 K, of −1.36 eV for Sb, in equilibrium with elemental S and solid Sb₂O(SO₄)₂ from the Materials Project. Under the conditions that favour it least, it costs 1.84 eV more. Where the energy is below zero, the defect would form until it had moved the Fermi level.", "At a charge of −1 the defect can capture a hole from the valence-band top, which frees 2.80 eV. Its luminescence isn't settled, since its levels aren't, so these numbers are only for information. The atoms then move, by 18.4 amu^½ Å in mass-weighted distance, and give 1.27 eV to phonons, so the emission peaks at 1.53 eV. Of that relaxation, 0.36 eV is the correction for the cell's size, mostly for the ions' polarisation beyond it. The motion and its forces are only those within the cell. By the forces that set off that motion, the phonons' mean energy is 52 meV, and so the Huang–Rhys factor is 24. That makes the band 0.61 eV wide at half its height in the cold, and 0.69 eV at 300 K. The two states' parabolas cross 0.46 eV up, which is the classical barrier to capture without light. Any error in HSE06's gap passes into these energies. This capture is at the level (0/−1), 2.80 eV above the valence-band top and 2.78 eV below the conduction-band bottom. That isn't among the levels above, since the state at a charge of 0 misses being stable by 0.20 eV where it comes nearest. In that state, with one unpaired electron and 73% of the atoms' spin on one Sb, it has 2 O at 1.98 to 2.23 Å, and one O atom has moved 1.2 Å off its site.", "At a charge of −3 at least one starting structure didn't settle, or rearranged the whole cell, and is left out. The search stops at a charge of +3, though the defect has more electrons to lose. So a level may be missing, and the formation energy too high where the Fermi level is low.", "The remaining notes are on the crystal's structure and ground state.", "The ground state's band edges weren't searched for again with spin–orbit coupling, so its gap with that may be too wide."], "on_the_method": {"known_error": "This sort of defect wasn't checked systematically, but donors' levels deeper than 0.1 eV were 0.4 eV from measured ones on average, and anion vacancies' 0.6 eV; formation energies were 0.5 eV off for Schottky and Frenkel pairs, nearly all in halides, and a like calculation of neutral oxygen vacancies was 0.8 eV off."}}, "run_times": {"this_property": ["Our DFT code, r²SCAN single point (68 atoms, 12 k-points): 13 s on 16 vCPUs (AMD EPYC).", "Our DFT code, HSE06 single point with band energies (68 atoms, 8 k-points, bands at 1 k-point): 5.2 min on 32 vCPUs (AMD EPYC).", "Our DFT code, r²SCAN single point with band energies (68 atoms, 30 k-points, bands at 4 k-points): 21 s on 16 vCPUs (AMD EPYC).", "Our DFT code, r²SCAN DFPT Γ-point phonons, permittivity and Born charges with their ground state (68 atoms, 12 k-points, further k-points of its own for the field's response): 7.2 min on 16 vCPUs (AMD EPYC).", "pydefect, finite-size charge corrections, 30 runs: 2 to 6 s each on 4 vCPUs, summing to 85 s.", "Its runs, timed or not, include those on the perfect crystal, and any on an element, but not those behind its hull of competing phases."]}}